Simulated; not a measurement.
{"formula": "Sr3In2Sn", "space_group": "Cmmm", "property": "electric field gradients and quadrupole couplings", "method": {"name": "r²SCAN", "program": "dft", "known_error": "In our tests on 74 crystals, 83 quadrupole couplings of various elements lay typically 10% from the measured ones, and within 25% four times in five, though small ones can be far off."}, "notes": ["The gradients are for atoms at rest. Vzz is the tensor's principal value of largest size. A coupling is the size of eQVzz/h, for the isotope's tabulated quadrupole moment Q (Stone, IAEA, INDC(NDS)-0833, 2021). A site's number counts its element's sites in the structure's order.", "Spin–orbit coupling is left out, which can move the gradients at and beside In and Sn. In our tests it moved some heavy elements' by next to nothing, and Bi's in Bi₂Se₃ by over half."], "caution": "Some of these results are doubtful; see the notes after them.", "structure": {"cell": {"a": 5.756, "b": 17.725, "c": 3.913}, "sites": [["Sr", "2a", 0, 0, 0], ["Sr", "4i", 0, 0.3405, 0], ["In", "4j", 0, 0.1814, 0.5], ["Sn", "2c", 0.5, 0, 0.5]], "relaxed_in": "r²SCAN", "starting_structure": "a calculated one from the Alexandria database"}, "values": {"sites": {"Sr1": {"Vzz_1e21_V_per_m2": -3.68, "asymmetry": 0.28, "isotope": "87Sr", "quadrupole_coupling_size_MHz": 27.1, "highest_NQR_line_MHz": 4.49}, "Sr2": {"Vzz_1e21_V_per_m2": -1.58, "asymmetry": 0.45, "isotope": "87Sr", "quadrupole_coupling_size_MHz": 11.7, "highest_NQR_line_MHz": 1.91}, "In": {"Vzz_1e21_V_per_m2": -1.21, "asymmetry": 0.1, "Vzz_axis": "along a", "isotope": "115In", "quadrupole_coupling_size_MHz": 22.6, "highest_NQR_line_MHz": 3.77}, "Sn": {"Vzz_1e21_V_per_m2": 13.3, "asymmetry": 0.15}}}, "ground_state": {"method": "r²SCAN", "program": "dft", "energy_above_hull_meV_per_atom": 96, "magnetic_order": "none"}, "notes_on_the_results": {"notes": ["At In, a coarser mesh of k-points changes the gradient by 6%.", "By Löwdin's projections, In's p orbital along the axis of Vzz holds 0.69 electrons, and the two across it 0.69 each on average. These counts move charge from anions to cations, so they compare only between sites with like neighbours, and to about 0.03 electron. In our tests an imbalance of under 0.2 electron followed the gradient poorly.", "At Sr1, Sr2 and Sn, a coarser mesh of k-points may change the gradient by up to a quarter, or by 0.04 × 10²¹ V/m² where it is small."]}, "run_times": {"this_property": ["r²SCAN single point with electric field gradients, 2 runs (6 atoms): 10 s (972 k-points) and 14 s (1,950 k-points) on 16 vCPUs (AMD EPYC).", "r²SCAN single point (6 atoms, 432 k-points): 18 s on 4 vCPUs (AMD EPYC).", "Together these used 7.6 vCPU-minutes."]}}